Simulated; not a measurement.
{"formula": "VSn2", "space_group": "Fddd", "property": "optical response and colour of a metal", "method": {"name": "r²SCAN", "program": "dft", "known_error": "In our tests on 21 metals, its reflectance near 633 nm missed the measured one by 4 percentage points in the median, but by 19 to 28 in copper, TiN and AuAl₂, and in an earlier test by 38 in VN."}, "notes": ["The spectrum is that of independent particles, without local fields or spin–orbit coupling. The free electrons' damping isn't calculated, but taken as 0.1 eV. The transitions between bands are smeared by 0.1 eV, and their lifetimes, which would smooth peaks and dips, are left out.", "A reflectance is a flat surface's at normal incidence, and the colour is that of its mirror reflection in daylight. They and ε are means over polarisations. The film is free-standing and has that mean ε, and the sunlight is AM1.5G. The sphere is far smaller than the wavelength, and a value for a range is a mean over photon energy.", "These are the figures of the magnetic order that is given, and can change much with that order. The plasma energy and colour can be far off if the moments are false. Its magnetic order, with its orbitals, has less symmetry than the structure, and so adds to any difference between polarisations. Domains, or warmth, would average that part out.", "The lowest plasmon is taken as the first energy at which ε₁ rises through zero with an ε₂ under 2, or under 5 if that zero is sharp. The strongest peak of energy loss can lie far higher. Over 8 eV ε₁ often grazes zero, so the plasmon can be many eV wide, and another zero could have counted. Its energy hasn't been tested against measurement.", "The remaining notes are on the crystal's structure and ground state.", "r²SCAN puts grey tin, the reference for Sn, about 0.1 eV per atom too far below white tin, the metal (against the real difference in Mehl et al., arXiv:2010.07168). So a metal's formation energy can be about 0.1 eV too high for each Sn atom, as our fit to measured intermetallics also finds, with a wide scatter. That changes its energy above the hull only where elemental Sn is a competing phase.", "r²SCAN can give a metal moments that are too large, or that the real one lacks, and can choose the wrong order.", "r²SCAN's large moments on V made several metals' volumes over 5% too large in our tests."], "caution": "The crystal's structure or ground state is in some doubt; see the notes after the results.", "values": {"unscreened_plasma_energy_of_free_electrons_eV": 2.04, "polarisation_of_plasmon_and_onset": "along c", "lowest_plasmon_eV": 15.2, "interband_onset_eV": null, "reflectance_percent": {"450 nm": 55, "550 nm": 55, "633 nm": 54, "650 nm": 55}, "permittivity_at_633_nm": {"ε1": 8.3, "ε2": 26}, "interband_ε2": {"0.5 eV": 62, "0.75 eV": 40, "1 eV": 32, "1.25 eV": 29, "1.5 eV": 29, "2 eV": 26, "3 eV": 23, "5 eV": 12}, "colour_CIELAB": {"L*": 79, "a*": 0, "b*": -1, "C*": 1}, "sunlight_absorbed_by_an_opaque_piece_percent": 43, "daylight_through_a_10_nm_film_percent": 16, "width_of_hyperbolic_range_eV": null, "absorption_of_a_small_sphere_in_water_um2_per_um3": {"400 to 700 nm": 9.5, "700 to 1350 nm": 3.9}, "mean_interband_ε2_from_800_to_2500_nm": 36}, "structure": {"origin_choice": 2, "cell": {"a": 5.513, "b": 9.616, "c": 18.75}, "sites": [["V", "16g", 0.125, 0.125, 0.2521], ["Sn", "16f", 0.125, 0.2904, 0.125], ["Sn", "16g", 0.125, 0.125, 0.5421]], "relaxed_in": "r²SCAN", "starting_structure": "a measured one from the Crystallography Open Database"}, "ground_state": {"method": "r²SCAN", "program": "dft", "energy_above_hull_meV_per_atom": 38, "magnetic_order": "antiferromagnetic"}, "notes_on_the_results": {"notes": ["The DFT code found the electrons' ground state again for the spectrum, with its own PAW datasets, at the structure that an earlier build had relaxed. The spectrum's ε₁ includes, at each photon energy, the part from the empty bands above those that are summed, and from the atoms' cores where their datasets allow that.", "The free electrons' plasma energy is 2.04 eV (1.9 along a, 1.9 along b and 2.3 along c). The plasmon is given for light polarised along c, where the crystal conducts best. That polarisation's ε₁ first rises through zero at 0.82 eV, but with an ε₂ of 39 that is too damped to count as a plasmon. The lowest zero that is sharp, or has little loss, is the plasmon at 15.20 eV.", "For light polarised along c, the ε₂ of the transitions between bands is already over 1 at 0.3 eV, the lowest energy that is looked at, so no onset is given. A clear window, in which it stays under 1 just above the plasmon, is looked for only where the plasmon lies under 5 eV.", "At 633 nm, depending on the polarisation, it reflects 55% along a, 55% along b and 53% along c, a contrast of 2 points.", "The absorption of a small sphere of it in water has no strong, clear peak between 0.5 and 5 eV, but rises to 37 μm² per μm³ by 5 eV. The sphere's plasmon needs ε₁ near −3.5 and a small ε₂.", "From 2.97 eV to 3.45 eV, ε₁ is negative for one polarisation and positive for another, and that is the widest of several such stretches. But to count as hyperbolic it has to be larger in size than ε₂ in both, and no such range is 0.05 eV wide. Within that stretch it comes nearest at 3.24 eV, where ε is 0.31 + 21i along a, −0.33 + 22i along b and −0.49 + 22i along c.", "The order of its spins splits polarisations that the structure makes alike, so its contrast between polarisations and any hyperbolic range may owe something to that order, and aren't given as values.", "The remaining notes are on the crystal's structure and ground state.", "Learned potentials relaxed some other structures of this formula and put them higher, and DFT didn't calculate them, so one may still be lower.", "In its magnetic order, a distortion strains the crystal by up to 0.4% and shifts atoms by up to 0.06 Å, which is averaged out in the structure that is given."]}, "run_times": {"this_property": ["r²SCAN single point with independent-particle optics (24 atoms, 200 k-points, 182 empty bands, k·p interpolation between 100 of the k-points, spin-polarised): 12 min on 16 vCPUs (Intel Xeon)."]}}